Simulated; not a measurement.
{"formula": "ThIr2Si2", "space_group": "P4/nmm", "property": "Mössbauer parameters", "of": {"nucleus": "193Ir"}, "method": {"name": "r²SCAN", "program": "dft", "known_error": "These runs use's own PAW data, which differ from the ground state's."}, "notes": ["Spin–orbit coupling is left out, which can move the gradients at and beside Th and Ir. In our tests it moved some heavy elements' by next to nothing, and Bi's in Bi₂Se₃ by over half."], "structure": {"origin_choice": 2, "cell": {"a": 4.18, "c": 9.923}, "sites": [["Th", "2c", 0.25, 0.25, 0.2567], ["Ir", "2a", 0.75, 0.25, 0], ["Ir", "2c", 0.25, 0.25, 0.6263], ["Si", "2b", 0.75, 0.25, 0.5], ["Si", "2c", 0.25, 0.25, 0.8701]], "relaxed_in": "r²SCAN", "starting_structure": "a calculated one from the Materials Project"}, "values": {"sites": {"Ir1": {"isomer_shift_mm_per_s": -0.06, "quadrupole_splitting_mm_per_s": -1.19, "Vzz_1e21_V_per_m2": -7.73, "asymmetry": 0, "Vzz_axis": "along c"}, "Ir2": {"isomer_shift_mm_per_s": 1.18, "quadrupole_splitting_mm_per_s": 0.38, "Vzz_1e21_V_per_m2": 2.49, "asymmetry": 0, "Vzz_axis": "along c (towards a neighbouring Si)"}}, "mean_isomer_shift_mm_per_s": 0.56}, "ground_state": {"method": "r²SCAN", "program": "dft", "energy_above_hull_meV_per_atom": 0, "magnetic_order": "none"}, "notes_on_the_results": {"notes": ["The parameters are for atoms at rest. Velocities are for the γ ray of 73 keV. The splitting has the sign of eQVzz, for the ground level's tabulated quadrupole moment Q of +751 mb (Stone, IAEA, INDC(NDS)-0833, 2021). A site's number counts its element's sites in the structure's order.", "By Löwdin's projections in the DFT code, Ir1's d orbitals hold 8.04 electrons, and dxy + dx²−y² − (dxz + dyz)/2 − dz² is −0.18, with z along the axis of Vzz; Ir2's d orbitals hold 8.07 electrons, and dxy + dx²−y² − (dxz + dyz)/2 − dz² is −0.05, with z along the axis of Vzz. These counts move charge from anions to cations, so they compare only between sites with like neighbours, and to about 0.03 electron. A positive imbalance makes Vzz more positive, but uneven p orbitals, which aren't counted, often outweigh it.", "The isomer shift is against Ir metal, from the density at the nucleus by a straight line that is fitted to the measured shifts of 7 sites. So few sites make the known error itself unsure, and five of them are complex ions, which we calculated in salts of our own choice."]}, "run_times": {"this_property": ["r²SCAN single point with electric field gradients (10 atoms, 2,352 k-points): 2.0 min on 4 vCPUs (Intel Xeon).", "r²SCAN single point with electric field gradients on a coarser k-mesh as a check (10 atoms, 1,152 k-points): 58 s on 4 vCPUs (Intel Xeon).", "r²SCAN single point (10 atoms, 576 k-points): 30 s on 4 vCPUs (AMD EPYC).", "Together these used 14 vCPU-minutes."]}}